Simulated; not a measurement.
{"formula": "SrBiO3", "space_group": "R3", "property": "surface energy and band edges", "of": {"face": "(1 0 -1 4)", "terminations": ["O, with O at 0.45 Å and O at 0.63 Å beneath it as cut", "O, with 2 O at 0.88 Å beneath it as cut"]}, "method": {"name": "r²SCAN on a slab", "program": "dft"}, "notes": ["The cut breaks 11.5 Sr–O (2.40 to 2.64 Å) and 3.8 Bi–O (2.13 to 2.41 Å) bonds per nm², for the two new faces together.", "The slab's two sides differ, so its energy and stress are their means, and any pair of numbers is in the order of the terminations.", "The slab is bare and stoichiometric. A learned potential (PET-OMat) chose its cut.", "The values leave out spin–orbit coupling.", "The remaining notes are on the crystal's structure and ground state.", "The gap in r²SCAN is typically 20 to 30% too narrow, by our tests."], "caution": "Some of these results are doubtful; see the notes after them.", "structure": {"cell": {"a": 6.001, "c": 15.801}, "sites": [["Sr", "3a", 0, 0, 0], ["Sr", "3a", 0, 0, 0.2686], ["Bi", "3a", 0, 0, 0.4842], ["Bi", "3a", 0, 0, 0.7834], ["O", "9b", 0.0628, 0.388, 0.066], ["O", "9b", 0.068, 0.7305, 0.55]], "relaxed_in": "r²SCAN", "starting_structure": "a calculated one from the Alexandria database", "slab": {"atoms": 60, "thickness_A": 18.9, "surface_cell": {"a": 6.0, "b": 8.7, "gamma": 90.0}}}, "values": {"mean_surface_energy_J_per_m2": null, "ionisation_energy_eV": null, "electron_affinity_eV": null}, "ground_state": {"method": "r²SCAN", "program": "dft", "energy_above_hull_meV_per_atom": 39, "magnetic_order": "none"}, "notes_on_the_results": {"notes": ["Those differ slightly, which adds to the error of any difference between the runs, and can by itself fail a check.", "As cut, the slab has an electric field inside, from a polar cut or from charge that passes between its sides, and it wasn't relaxed. Another termination of this face needn't have one. Such a field tilts a slab's levels, and makes its energy depend on its thickness. So its figures are unreliable, and none is given as a value.", "The remaining notes are on the crystal's structure and ground state.", "The crystal lies 39 meV per atom above another structure of this formula, a measured one (COD 1008815) in space group P2_1/c."], "on_the_method": {"known_error": "None applies, since it gives no value."}}, "run_times": {"this_property": ["The learned potential PET-OMat, first guess at the structure, which DFT may not use (10 atoms): 11 s on 4 vCPUs (AMD EPYC).", "The learned potential PET-OMat, screening and relaxations of candidate slabs, 6 runs (at most 128 atoms): from 66 s (1 face) to 5.9 min (14 faces) on 16 vCPUs, summing to 15 min.", "r²SCAN single point, 28 runs: from 12 s (20 atoms, 64 k-points) to 14 min (120 atoms, 36 k-points, cell with vacuum) on 16 vCPUs (AMD EPYC), summing to 72 min.", "r²SCAN single point, 9 runs: from 12 s (10 atoms, 80 k-points) to 35 s (40 atoms, 4 k-points, cell with vacuum) on 4 vCPUs (AMD EPYC), summing to 2.8 min.", "r²SCAN single point, 2 runs (40 atoms, cell with vacuum): 27 s (16 k-points) and 80 s (81 k-points) on 16 vCPUs (AMD EPYC).", "r²SCAN relaxation in a fixed cell, 5 runs (cell with vacuum): from 32 s (40 atoms, 6 k-points, 7 steps) to 13 min (120 atoms, 18 k-points, 10 steps) on 16 vCPUs (AMD EPYC), summing to 21 min.", "r²SCAN single point with band energies (60 atoms, 12 k-points, bands at 20 k-points, cell with vacuum): 93 s on 16 vCPUs (AMD EPYC).", "r²SCAN single point with band energies, 2 runs (10 atoms, bands at 1 k-point): 6 s (50 k-points) and 8 s (4×4×4 k-mesh) on 4 vCPUs (AMD EPYC).", "HSE06 single point with band energies (10 atoms, 4×4×4 k-mesh, bands at 1 k-point): 19 s on 16 vCPUs (AMD EPYC).", "HSE06 single point (40 atoms, 4 k-points, cell with vacuum): 45 s on 16 vCPUs (AMD EPYC).", "Together these used 30 vCPU-hours.", "These runs were for 9 cuts of its faces together."]}}